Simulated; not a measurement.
{"formula": "Cs2Ti2S9", "space_group": "R3", "property": "orbital make-up of the electronic states", "method": {"name": "r²SCAN+rVV10, with Löwdin's projections of the states", "program": "our DFT code", "known_error": "In our tests on 61 crystals, our DFT code and VASP agreed within 0.05 eV on a centre and 1 point on a share nine times in ten, but another choice of orbitals often changes a share by 10 to 60% of itself, and typically moves a centre by 0.1 eV, or by 0.3 for an early metal's d and 0.7 for a metal's p."}, "notes": ["Our DFT code projects the states on free atoms' orbitals, made orthogonal by Löwdin's method, and our own script averages over energy, so counts and shares are approximate.", "A shell's centre is the mean energy of the middle 80% of its filled states, over all its element's atoms, and its marks are the means around their 10% and 90% points. Its count includes its share of the bonds, so a formally empty shell has one too.", "Energies are from the valence-band top, and states are counted down to −17 eV. A shell may have gaps between its marks, so its centre is a mean and needn't be a level. Weight in a distant band can pull a mark far out, and the centre too.", "The shares of the highest filled and the lowest empty state are means over any states that are degenerate with them. Those within 0.3 eV can differ, since a flatter band nearby can outweigh that state.", "The rest of the states lies in shells that aren't named, such as most elements' outer s, or in no orbital, as between the atoms. Most metals' empty p shells aren't projected on, so their neighbours' counts and shares take in part of that weight.", "The empty d shell of Cs isn't projected on, so the other atoms' shares take in part of that weight.", "These states are calculated without spin–orbit coupling, which would split Cs 5p.", "The remaining notes are on the crystal's structure and ground state.", "The gap in r²SCAN+rVV10 is typically 20 to 30% too narrow, by our tests."], "structure": {"cell": {"a": 13.528, "c": 19.827}, "sites": [["Cs", "3a", 0, 0, 0], ["Cs", "3a", 0, 0, 0.2342], ["Cs", "3a", 0, 0, 0.5725], ["Cs", "9b", 0.0158, 0.642, 0.4328], ["Ti", "9b", 0.0199, 0.3786, 0.8827], ["Ti", "9b", 0.0201, 0.3418, 0.0455], ["S", "9b", 0.0091, 0.1781, 0.7118], ["S", "9b", 0.0161, 0.4815, 0.6172], ["S", "9b", 0.0244, 0.2013, 0.8792], ["S", "9b", 0.0397, 0.4674, 0.302], ["S", "9b", 0.0573, 0.2453, 0.4693], ["S", "9b", 0.0738, 0.5226, 0.9672], ["S", "9b", 0.1373, 0.4684, 0.7871], ["S", "9b", 0.1603, 0.7755, 0.2352], ["S", "9b", 0.1815, 0.0625, 0.4072]], "relaxed_in": "r²SCAN+rVV10", "starting_structure": "a measured one from the Crystallography Open Database"}, "values": {"filled_shells": {"Cs 5p": {"electrons_per_atom": 6.0, "centre_eV": -7.86, "lower_mark_eV": -8.1, "upper_mark_eV": -7.3}, "Ti 3d": {"electrons_per_atom": 2.7, "centre_eV": -2.52, "lower_mark_eV": null, "upper_mark_eV": -0.8}, "S 3p": {"electrons_per_atom": 4.5, "centre_eV": -2.9, "lower_mark_eV": -6.2, "upper_mark_eV": -0.6}}, "shares_within_0.3_eV_of_the_valence_band_top_percent": {"S 3p": 90, "Ti 3d": 6, "the rest": 4}, "shares_within_0.3_eV_of_the_conduction_band_bottom_percent": {"Ti 3d": 75, "S 3p": 18, "the rest": 7}, "shares_of_the_highest_filled_state_percent": {"S 3p": 94, "Ti 3d": 3, "the rest": 3}, "shares_of_the_lowest_empty_state_percent": {"Ti 3d": 79, "S 3p": 14, "the rest": 8}}, "ground_state": {"method": "r²SCAN+rVV10", "program": "our DFT code", "energy_above_hull_meV_per_atom": 4, "magnetic_order": "none"}, "notes_on_the_results": {"notes": ["Part of Ti 3d lies far down, among the s bands, which pull its lower mark down to −8.0 eV, so that isn't given as a value.", "The highest energy at which Cs 5p holds most of the states is −7.55 eV, and the next band begins 1.85 eV above that."]}, "run_times": {"this_property": ["Our DFT code, r²SCAN+rVV10 single point with density of states (39 atoms, 3×3×3 k-mesh, 6×6×6 k-mesh for the density of states): 3.2 min on 16 vCPUs (AMD EPYC)."]}}